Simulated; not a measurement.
{"formula": "LaPdHg", "space_group": "P-62m", "property": "electron–phonon coupling and superconductivity", "method": {"name": "Harmonic phonons and their coupling to the electrons by linear response in PBEsol, with spin–orbit coupling, and then the isotropic Eliashberg equations, with an assumed μ* of 0.13, the conventional value (arXiv:cond-mat/9604124), which we take at the phonons' root mean square energy", "program": "dft", "known_error": "In our tests on 11 heavy superconductors it gave 0.4 to 3.4 times the measured transition temperatures, and typically 0.8 times."}, "notes": ["The mesh of phonons stands for a supercell 12 Å wide. The electrons' smearing of 0.4 eV, with which the phonons were calculated, can hide a weak charge-density wave. For the sums over the Fermi surface, the phonons and their coupling were interpolated onto a much denser mesh.", "Spin fluctuations are left out, and if they are strong here they would lower the transition, or remove it.", "Our own script gets the gap at 0 K, which is Δ and not 2Δ, from the isotropic transition by Mitrović's fit, the coherence length from that gap, and the penetration depth from λ and the plasma energy, as means over directions for a crystal without defects.", "It's in PBEsol since we don't run r²SCAN's linear response with spin–orbit coupling."], "caution": "Some of these results are doubtful; see the notes after them.", "values": {"electron_phonon_coupling_lambda": 0.46, "lambda_by_the_element_that_moves": {"La": 0.16, "Pd": 0.14, "Hg": 0.17}, "three_lowest_branches_share_of_lambda_percent": 19, "most_strongly_coupled_share_of_the_zone_that_gives_half_of_lambda_percent": 46, "superconducting_temperature_K": 0.43, "superconducting_temperature_at_other_mu_star_K": {"0.10": 0.82, "0.16": 0.19}, "superconducting_temperature_anisotropic_K": 0.45, "superconducting_temperature_by_mcmillans_formula_K": 0.49, "superconducting_temperature_by_allen_and_dynes_formula_K": 0.5, "superconducting_gap_meV": 0.065, "london_penetration_depth_nm": 74, "coherence_length_nm": 790, "sommerfeld_coefficient_with_phonon_enhancement_mJ_per_K2_per_mol_of_formula_units": 7.3, "states_of_both_spins_at_fermi_level_per_eV_per_atom": 0.71, "plasma_energy_eV": 3.2, "root_mean_square_fermi_speed_1e6_m_per_s": 0.36, "coupling_weighted_logarithmic_mean_phonon_energy_meV": 9.1, "coupling_weighted_root_mean_square_phonon_energy_meV": 11, "lambda_times_mean_square_phonon_energy_meV2": 51, "phonon_energy_below_which_half_of_lambda_lies_meV": 9.9, "highest_phonon_energy_meV": 19}, "structure": {"cell": {"a": 7.821, "c": 4.04}, "sites": [["La", "3f", 0.4013, 0, 0], ["Pd", "1a", 0, 0, 0], ["Pd", "2d", "1/3", "2/3", 0.5], ["Hg", "3g", 0.7413, 0, 0.5]], "relaxed_in": "r²SCAN", "starting_structure": "a calculated one from the Materials Project"}, "ground_state": {"method": "r²SCAN", "program": "dft", "energy_above_hull_meV_per_atom": 0, "magnetic_order": "none"}, "notes_on_the_results": {"notes": ["The values aren't for the structure given, but for the one to which it relaxes again in PBEsol without spin–orbit coupling, where its volume is 3.7% smaller.", "The anisotropic transition temperature is from equations that let the gap vary over the Fermi surface, and follow the density of states away from the Fermi level. At a quarter of that temperature, the middle 90% of the states at the Fermi level have gaps of 0.062 to 0.073 meV, a spread of 16% of their mean. With a transition under 1 K, that spread is unsure, and isn't among the values.", "With an eighth of the points on the mesh for the Fermi surface, λ comes out within 1%, and the transition within 0.1 K. The full mesh's density of states is within 3% of the converged one. The phonons' own mesh wasn't refined. At q = (0, 0, 0.5) and q = (0.5, 0, 0.5) in the reciprocal axes of the cell that is given, where a distortion would double the primitive cell, the phonons are merely interpolated, so an instability there could be missed.", "The remaining notes are on the crystal's structure and ground state.", "Learned potentials relaxed some other structures of this formula and put them higher, and DFT didn't calculate them, so one may still be lower."]}, "run_times": {"this_property": ["PBEsol single point, 2 runs (9 atoms): 14 s (54 k-points) and 37 s (637 k-points) on 4 vCPUs.", "PBEsol relaxation (9 atoms, 225 k-points, 5 steps): 35 s on 4 vCPUs (Intel Xeon).", "PBEsol+SOC DFPT electron–phonon coupling with its ground state, Boltzmann resistivity and Eliashberg equations (9 atoms, 324 k-points, 12-point q-mesh, 6,144-point fine k- and q-mesh): 68 min on 60 vCPUs (Intel Xeon).", "Together these used 68 vCPU-hours."]}}